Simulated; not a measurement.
{"material": "amorphous SiO₂/largely crystalline HfO₂ with an oxide layer of 50% Po and 50% Ti", "family": "dipole layers between amorphous silica and largely crystalline hafnia", "design": {"dopant": "Po", "codopant": "Ti", "share": 50}, "added_cations_1e14_per_cm2": {"Po": 3.63, "Ti": 3.63}, "method": "Learned potentials made this structure. NEP89 quenched the two films, and PET-MAD relaxed them, and then, with every mass set to 25 u, melted the middle of the stack at 5000 K, held it at 3200 K for 4.5 ps, cooled it to 1400 K in 9 ps and then to 100 K, and relaxed it. r²SCAN at 500 eV (PAW, Γ point, dipole correction) then relaxed it for up to 12 steps, towards 0.12 eV/Å. Atoms tagged 0 stayed where the potentials put them, and those tagged 2 moved as one body. The undoped stacks' and crystalline oxides' values were calculated beforehand in the DFT code, with the same PAW files. A threshold shift is the vacuum step of a blank, which is the same stack with a layer of HfO₂, less this stack's.", "check_against_measurements": "This method missed its check: for six elements, differences between mean shifts were 0.32 V off, where 0.25 was allowed and predicting no change gives 0.44. That supports a large change's direction, and not its size. The other quantities are unchecked. No measured shift was compared for Po. Measured with Ti alone, in other stacks: about +0.25 V for 1 nm of its oxide (Maeng et al., Applied Physics Letters 96, 082905, 2010).", "limits": "There is no silicon channel, gate metal or fixed charge, and the layer was put at the interface by hand. The potentials have no explicit long-range electrostatics. PET-MAD's energies favour large dipoles more than r²SCAN's do, so it probably exaggerates differences between layers. The slab's free faces can set its gap. The melt's height is fixed by an assumed volume for each oxide, which the added thickness mostly repeats.", "note": "This is one small glass. Its step scatters from glass to glass by 0.6 to 1.2 V, depending on the layer, so only the mean of many is a prediction. A state's shares are as the DFT code divides it among the atoms, and another division would give other shares.", "zero_of_the_shifts": "The blank only adds HfO₂ to HfO₂, which should shift nothing, yet its vacuum step lies 0.26 ± 0.05 V from that of the stack with no layer, for an unknown cause. So the zero of these shifts is unsure by about that much, and those from the blank were mostly more negative than the measured ones.", "threshold_shift_of_all_cells_V": {"mean": -0.823, "standard_error": 0.069, "cells": 125, "mean_from_the_stack_with_no_layer": -0.55}, "r2SCAN": {"vacuum_step_hafnia_less_silica_eV": -0.61, "slab_gap_eV": 3.136, "highest_filled_state_shares": {"Si": 0.0, "O": 0.95, "Hf": 0.04, "Ti": 0.0, "Po": 0.0}, "lowest_empty_state_shares": {"Si": 0.1, "O": 0.51, "Hf": 0.0, "Ti": 0.01, "Po": 0.39}, "threshold_shift_V": -0.783, "largest_force_left_eV_per_angstrom": 0.744, "dopants": {"Po": {"effective_coordination_number": 3.85, "oxygen_bond_angstrom": 2.09, "share_of_its_oxygens_on_Si": 0.71, "share_of_its_oxygens_on_Hf": 0.29}, "Ti": {"effective_coordination_number": 4.79, "oxygen_bond_angstrom": 1.892, "share_of_its_oxygens_on_Si": 0.25, "share_of_its_oxygens_on_Hf": 0.7}}, "Si_O_Si_bridges": 38, "oxygens_on_one_Si": 21, "O_O_bonds": 0}, "structure_from_the_learned_potentials": {"cell_angstrom": [10.5, 10.5, 29.0], "elements": "Si O O O O O O O O O Si Si O Si O O O O O Si O O Si Si Si O O Si O O O O O Si Si Si Si O O O Si O Si O O Si O Si O O O O O O O Si Si O O Si O Si Si O O Si O O O O O Si Hf Hf O Hf Hf O O O Hf O Hf O O O O O O O O O O O Hf Hf O O O O O O O O O O O Hf O O O Hf O Hf Hf O Hf O O Hf O Hf Hf O O Hf O O Hf O O Hf Hf O Hf O O O Hf O Hf O O Hf O Ti Ti Ti O O O O O O O O O Po O O O Po O O Ti O Po Po", "tags": "010010000000111110100001100110100011110101010110101010110010011000011110111212122212222222211122112221121221121212111212122211122111212111121221111111111111111111111111", "positions_angstrom": [[1.001, 0.464, 6.135], [0.727, 9.003, 9.79], [0.733, 9.462, 5.508], [10.414, 1.648, 5.794], [8.602, 4.639, 14.58], [9.079, 9.995, 8.472], [3.467, 5.588, 7.347], [7.79, 6.24, 5.147], [2.524, 7.428, 5.522], [0.857, 7.606, 7.46], [3.625, 1.691, 6.599], [9.263, 5.832, 5.73], [8.943, 10.386, 15.687], [0.944, 7.489, 13.983], [1.723, 8.676, 12.988], [3.613, 1.037, 16.482], [8.185, 6.938, 11.26], [1.061, 4.887, 7.696], [0.016, 5.276, 16.346], [0.24, 6.236, 8.09], [2.949, 3.075, 7.085], [9.174, 3.035, 7.826], [0.988, 7.881, 5.857], [8.925, 5.745, 10.52], [3.682, 2.883, 10.464], [4.939, 6.402, 5.199], [7.831, 2.153, 5.769], [1.055, 1.517, 11.403], [10.286, 6.254, 9.668], [4.55, 7.909, 7.279], [4.869, 1.969, 9.841], [6.599, 3.22, 7.826], [0.977, 0.293, 7.741], [2.572, 4.368, 7.96], [7.291, 0.784, 13.57], [0.106, 10.291, 9.037], [0.46, 4.413, 12.337], [0.16, 6.841, 12.73], [10.41, 6.859, 5.137], [5.713, 8.366, 12.018], [3.802, 6.824, 6.314], [7.85, 2.389, 10.109], [9.294, 2.764, 6.203], [7.998, 4.871, 9.51], [5.089, 1.95, 5.931], [4.828, 8.275, 10.656], [3.543, 7.441, 11.149], [7.906, 3.385, 8.804], [2.997, 3.977, 9.461], [3.947, 0.714, 7.832], [2.595, 1.816, 10.969], [9.305, 6.053, 7.354], [0.181, 0.963, 10.16], [6.349, 5.993, 7.309], [0.428, 2.908, 11.793], [2.012, 10.201, 13.675], [7.565, 9.588, 8.803], [6.233, 4.165, 5.372], [1.78, 5.164, 11.725], [6.339, 5.727, 5.702], [6.504, 0.295, 8.577], [4.968, 0.531, 9.074], [10.043, 4.236, 15.231], [2.498, 0.951, 5.687], [7.126, 8.416, 7.784], [6.422, 2.822, 6.24], [9.533, 4.225, 5.477], [9.46, 4.774, 11.694], [5.601, 7.3, 9.595], [1.048, 0.594, 12.728], [4.534, 9.734, 9.984], [5.906, 7.376, 8.014], [1.754, 3.049, 19.766], [8.843, 2.882, 19.679], [8.414, 1.981, 13.264], [8.788, 7.12, 23.434], [5.268, 8.145, 19.745], [1.784, 8.374, 21.85], [3.549, 4.336, 20.265], [1.787, 0.4, 22.044], [3.537, 9.786, 22.334], [5.286, 8.374, 21.852], [1.606, 8.268, 16.505], [0.04, 5.97, 23.858], [3.537, 3.164, 23.805], [8.787, 5.648, 22.048], [0.037, 8.41, 23.806], [5.285, 3.124, 21.848], [7.033, 3.162, 23.804], [7.036, 8.413, 23.809], [3.538, 0.723, 23.858], [3.557, 9.558, 20.198], [2.378, 9.445, 17.972], [2.187, 6.992, 14.876], [3.537, 4.535, 22.333], [0.037, 9.785, 22.336], [3.52, 0.258, 13.572], [5.584, 1.507, 18.264], [0.038, 3.162, 23.803], [7.036, 0.723, 23.863], [1.787, 3.125, 21.848], [3.384, 1.839, 19.559], [0.017, 4.287, 20.217], [3.538, 5.973, 23.861], [7.877, 9.842, 13.155], [8.786, 8.375, 21.852], [5.289, 0.399, 22.044], [1.715, 8.31, 19.667], [5.08, 4.344, 18.341], [5.286, 5.649, 22.045], [0.043, 9.468, 20.215], [7.036, 9.785, 22.338], [0.172, 1.96, 19.211], [1.788, 7.12, 23.432], [5.311, 2.942, 19.713], [3.422, 6.985, 20.075], [8.786, 8.432, 16.338], [8.786, 0.398, 22.049], [5.916, 5.263, 13.468], [5.288, 1.87, 23.432], [5.074, 6.739, 18.272], [8.787, 1.871, 23.433], [5.286, 7.12, 23.434], [7.035, 5.974, 23.858], [8.755, 4.366, 18.339], [3.85, 0.295, 18.332], [10.485, 8.663, 17.524], [0.038, 0.723, 23.859], [1.788, 1.872, 23.432], [7.051, 9.598, 20.26], [1.644, 9.943, 15.209], [0.016, 5.486, 18.356], [7.035, 4.536, 22.333], [8.416, 1.548, 18.005], [0.038, 4.536, 22.333], [4.484, 3.743, 11.617], [6.965, 4.278, 20.146], [0.564, 4.346, 13.945], [8.852, 8.246, 19.592], [1.79, 5.65, 22.042], [6.921, 5.565, 18.444], [3.533, 8.414, 23.804], [8.786, 3.124, 21.85], [4.455, 1.435, 14.838], [8.628, 6.885, 17.856], [6.993, 0.339, 18.787], [7.488, 8.516, 11.955], [3.548, 5.649, 18.79], [10.035, 2.691, 15.764], [6.375, 0.89, 14.89], [2.016, 6.861, 17.974], [7.625, 7.472, 14.961], [1.881, 4.428, 18.347], [7.569, 9.347, 10.396], [7.151, 1.729, 20.103], [5.445, 9.557, 18.295], [6.633, 5.303, 16.432], [1.457, 7.443, 11.07], [7.074, 7.079, 19.864], [6.185, 1.398, 12.412], [3.959, 3.314, 14.388], [3.92, 4.938, 13.229], [10.403, 7.972, 15.098], [8.128, 9.448, 18.054], [7.166, 5.728, 14.865], [0.038, 6.978, 19.733], [7.257, 3.098, 11.968], [10.075, 1.011, 16.914]]}, "structure_after_r2SCAN": {"cell_angstrom": [10.5, 10.5, 29.0], "elements": "Si O O O O O O O O O Si Si O Si O O O O O Si O O Si Si Si O O Si O O O O O Si Si Si Si O O O Si O Si O O Si O Si O O O O O O O Si Si O O Si O Si Si O O Si O O O O O Si Hf Hf O Hf Hf O O O Hf O Hf O O O O O O O O O O O Hf Hf O O O O O O O O O O O Hf O O O Hf O Hf Hf O Hf O O Hf O Hf Hf O O Hf O O Hf O O Hf Hf O Hf O O O Hf O Hf O O Hf O Ti Ti Ti O O O O O O O O O Po O O O Po O O Ti O Po Po", "tags": "010010000000111110100001100110100011110101010110101010110010011000011110111212122212222222211122112221121221121212111212122211122111212111121221111111111111111111111111", "positions_angstrom": [[1.001, 0.464, 6.135], [0.743, 9.212, 9.89], [0.733, 9.462, 5.508], [10.414, 1.648, 5.794], [8.363, 4.709, 14.345], [9.079, 9.995, 8.472], [3.467, 5.588, 7.347], [7.79, 6.24, 5.147], [2.524, 7.428, 5.522], [0.857, 7.606, 7.46], [3.625, 1.691, 6.599], [9.263, 5.832, 5.73], [8.726, 10.879, 15.149], [0.739, 7.664, 13.76], [1.742, 8.699, 12.78], [3.475, 1.173, 16.009], [8.089, 6.872, 11.289], [1.061, 4.887, 7.696], [-0.422, 5.797, 16.05], [0.24, 6.236, 8.09], [2.949, 3.075, 7.085], [9.174, 3.035, 7.826], [0.988, 7.881, 5.857], [8.886, 5.781, 10.481], [3.665, 2.866, 10.398], [4.939, 6.402, 5.199], [7.831, 2.153, 5.769], [1.013, 1.595, 11.233], [10.251, 6.351, 9.645], [4.55, 7.909, 7.279], [4.893, 1.971, 9.838], [6.599, 3.22, 7.826], [0.977, 0.293, 7.741], [2.572, 4.368, 7.96], [7.562, 0.846, 13.906], [0.063, 10.393, 9.031], [0.471, 4.508, 12.274], [0.052, 6.997, 12.472], [10.41, 6.859, 5.137], [5.677, 8.404, 12.038], [3.802, 6.824, 6.314], [7.81, 2.448, 10.151], [9.294, 2.764, 6.203], [8.004, 4.901, 9.443], [5.089, 1.95, 5.931], [4.85, 8.28, 10.649], [3.537, 7.461, 11.075], [7.906, 3.385, 8.804], [2.995, 4.021, 9.455], [3.947, 0.714, 7.832], [2.537, 1.768, 10.707], [9.305, 6.053, 7.354], [0.039, 1.197, 10.011], [6.349, 5.993, 7.309], [0.646, 2.961, 11.924], [2.01, 10.269, 13.356], [7.565, 9.588, 8.803], [6.233, 4.165, 5.372], [1.773, 5.291, 11.696], [6.339, 5.727, 5.702], [6.504, 0.295, 8.577], [4.974, 0.531, 9.072], [9.82, 4.543, 15.08], [2.498, 0.951, 5.687], [7.126, 8.416, 7.784], [6.422, 2.822, 6.24], [9.533, 4.225, 5.477], [9.518, 4.72, 11.531], [5.605, 7.285, 9.59], [0.949, 0.513, 12.409], [4.542, 9.732, 9.964], [5.906, 7.376, 8.014], [1.361, 3.535, 19.413], [8.367, 3.483, 19.344], [8.547, 2.098, 13.278], [8.396, 7.651, 23.074], [4.886, 8.661, 19.411], [1.392, 8.905, 21.489], [3.149, 4.804, 19.898], [1.395, 0.93, 21.684], [3.145, 10.317, 21.973], [4.894, 8.905, 21.491], [1.289, 8.678, 16.195], [-0.352, 6.501, 23.497], [3.145, 3.694, 23.444], [8.395, 6.178, 21.688], [-0.355, 8.941, 23.446], [4.893, 3.654, 21.488], [6.641, 3.693, 23.443], [6.644, 8.943, 23.449], [3.146, 1.254, 23.498], [3.187, 10.057, 19.823], [1.918, 9.959, 17.664], [1.865, 7.188, 14.79], [3.145, 5.066, 21.973], [-0.355, 10.316, 21.976], [3.501, 0.315, 13.178], [5.171, 2.035, 17.92], [-0.354, 3.692, 23.442], [6.644, 1.254, 23.502], [1.395, 3.656, 21.488], [2.941, 2.341, 19.085], [-0.375, 4.782, 19.845], [3.146, 6.503, 23.5], [7.841, 10.016, 12.988], [8.394, 8.905, 21.491], [4.897, 0.929, 21.684], [1.329, 8.838, 19.364], [4.7, 4.889, 17.993], [4.894, 6.18, 21.684], [-0.347, 10.008, 19.809], [6.644, 10.316, 21.978], [-0.266, 2.469, 18.8], [1.396, 7.65, 23.071], [4.89, 3.461, 19.36], [3.069, 7.47, 19.776], [8.476, 8.851, 15.863], [8.394, 0.929, 21.688], [5.852, 5.399, 13.135], [4.896, 2.401, 23.071], [4.652, 7.29, 17.905], [8.395, 2.401, 23.073], [4.894, 7.651, 23.074], [6.643, 6.504, 23.498], [8.346, 4.984, 18.014], [3.485, 0.759, 17.923], [10.086, 9.112, 17.058], [-0.354, 1.253, 23.498], [1.396, 2.402, 23.071], [6.717, 10.119, 19.863], [1.59, 10.162, 14.879], [-0.319, 5.98, 18.043], [6.643, 5.066, 21.973], [7.934, 2.189, 17.63], [-0.354, 5.066, 21.972], [4.353, 3.719, 11.601], [6.571, 4.791, 19.766], [0.43, 4.62, 13.878], [8.436, 8.825, 19.203], [1.398, 6.18, 21.681], [6.505, 6.116, 18.062], [3.141, 8.944, 23.443], [8.394, 3.655, 21.489], [4.521, 1.461, 14.44], [8.098, 7.532, 17.39], [6.592, 0.893, 18.418], [7.464, 8.524, 12.052], [3.167, 6.165, 18.477], [10.019, 3.127, 15.845], [6.298, 0.751, 14.988], [1.619, 7.358, 17.753], [7.558, 7.728, 14.293], [1.496, 4.928, 18.009], [7.559, 9.255, 10.378], [6.724, 2.258, 19.764], [5.11, 10.052, 17.953], [6.312, 5.872, 16.025], [1.466, 7.535, 10.932], [6.69, 7.602, 19.485], [6.217, 1.655, 12.766], [4.003, 3.41, 14.281], [3.844, 4.995, 13.114], [10.15, 8.37, 14.695], [7.91, 10.146, 17.613], [7.029, 5.99, 14.472], [-0.428, 7.526, 19.345], [7.321, 3.14, 12.051], [9.638, 1.389, 16.911]]}, "run_times": ["melt and quench of 2 cells with the learned potential PET-MAD, 64 runs (168 atoms): 2,137 to 4,847 s each on 4 vCPUs (AMD EPYC, Intel Xeon).", "r²SCAN relaxation, 127 runs (168 atoms): 443 to 2,405 s each on 16 vCPUs (AMD EPYC, Intel Xeon).", "HSE06 single point, 4 runs (168 atoms): 873 to 1,854 s each on 16 vCPUs (AMD EPYC, Intel Xeon)."]}